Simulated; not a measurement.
{"material": "amorphous Si₄₄Te₅₆", "family": "infrared chalcogenide glasses", "design": {"base": "Te", "second": "Si", "second_percent": 44, "third": null, "third_percent": 0, "fourth": null, "fourth_percent": 0}, "nominal_atomic_percent": {"Si": 44.0, "Te": 56.0}, "method": "One cell of this glass, which learned potentials quenched from the melt and DFT then relaxed. One cell's values scatter about the glass's. The melts were cooled under a load, which was chosen to bring six trial glasses near their measured densities. So fast a quench leaves more disorder than a real glass has, and the composition may really crystallise or unmix. VASP then calculated the cells in r²SCAN+rVV10 at one k-point, without spin. A cell counts as relaxed if no force is over 0.15 eV/Å. A learned potential proposes how the ions follow a strain or a field, and directions in which it slides are pinned. That can leave one cell's modulus a fifth too high. The moduli are Voigt's averages, an upper bound. Neighbours are counted within 0.4 Å of the sum of their covalent radii but not across four-membered rings, and their means are over the atoms. The mean bond length averages each kind of bond's median. The formation energy is from the elements' crystals and molecules, whose runs had their own cutoff and k-meshes, with no correction. The electrons' responses are plain r²SCAN's. The spectrum is of independent electrons on a finer mesh, with the empty bands raised by HSE06's shift. Tauc's line is fitted where α is 100,000 to 400,000 per cm. The index is at 1550 nm, from that spectrum alone. The index leaves out the defects' absorption, below the Tauc gap or under 0.25 eV in r²SCAN. A nearly gapless cell's index can be a fifth from the others'.", "check_against_measurements": {"summary": "Against measurements on chalcogenide films and glasses, this method's mean error, and its root-mean-square error in a change, were: density 3% low and 4% (32 cases, and 1 with no value); Young's modulus 14% low and 20% (32 cases); index 7% high and 11% (18 cases); dielectric constant κ 4% high and 24% (8 cases, and 2 with no value); Tauc gap 22% low and 29% (27 cases). Over amorphous materials of all sorts, they were 1% high and 2% for 50 bond lengths, and 1% high and 13% for 53 coordination numbers. Between like materials the Tauc gap did no better than predicting no change. There were too few cases to judge dielectric constant κ. No formation energy or thermal conductivity was compared.", "properties": {"density": {"bar": "met", "least_change_taken_as_resolved": "10%"}, "Young's modulus": {"bar": "missed, with an error in a change of 20%, against a bar of 13% and 44% for predicting no change", "least_change_taken_as_resolved": "22%"}, "refractive index": {"bar": "missed, with an error in a change of 11%, against a bar of 3.5% and 22% for predicting no change", "least_change_taken_as_resolved": "13%"}, "mean bond length": {"bar": "missed, with an error in a change of 2.7% among films, against a bar of 2% and 22% for predicting no change", "least_change_taken_as_resolved": "4%"}, "mean coordination number": {"bar": "missed, with an error in a change of 13% (15% among films), against a bar of 10% and 69% for predicting no change", "least_change_taken_as_resolved": "17%"}}, "failed": {"Tauc gap, between like materials": "an error in a change of 29%, against a bar of 9% and 24% for predicting no change"}}, "atoms_in_the_cell": {"Si": 44, "Te": 56}, "density_g_per_cm3": 3.976, "youngs_modulus_gpa": 19.044, "mean_coordination": 2.88, "mean_bond_length_angstrom": 2.491, "formation_energy_ev_per_atom": 0.028, "static_dielectric_constant": 9.232, "refractive_index": 2.847, "tauc_gap_ev": 1.326, "bulk_modulus_gpa": 14.079, "shear_modulus_gpa": 7.471, "electronic_dielectric_constant": 7.58, "hse06_gap_between_levels_at_gamma_ev": 1.046, "failures": [], "structure_from_the_learned_potential": {"cubic_cell_side_angstrom": 15.109, "positions_angstrom": {"Si": [[5.376, 5.064, 13.999], [1.295, 0.677, 11.503], [5.657, 0.707, 10.933], [8.819, 10.324, 6.45], [4.103, 12.015, 3.498], [5.848, 3.035, 10.731], [7.529, 10.536, 4.469], [3.349, 4.597, 12.993], [7.849, 14.572, 4.564], [0.389, 11.67, 2.976], [2.242, 2.248, 9.97], [0.671, 11.351, 8.331], [13.096, 13.635, 10.625], [10.364, 12.927, 8.422], [0.923, 13.798, 3.733], [10.694, 11.39, 10.216], [2.971, 3.525, 1.431], [9.162, 6.023, 9.954], [3.682, 3.896, 10.803], [14.304, 11.555, 10.21], [2.215, 3.064, 14.353], [8.123, 13.559, 8.566], [10.16, 5.637, 2.224], [7.083, 5.993, 8.79], [7.748, 12.566, 3.297], [9.762, 7.906, 2.617], [3.254, 5.804, 9.527], [2.033, 14.097, 10.071], [0.457, 6.344, 14.295], [13.201, 14.384, 2.462], [9.159, 2.136, 3.188], [0.311, 9.77, 6.525], [10.882, 14.626, 2.348], [2.496, 5.105, 7.403], [4.744, 15.073, 12.92], [2.064, 5.355, 2.684], [2.624, 12.065, 11.027], [11.966, 6.966, 14.924], [1.084, 6.524, 6.152], [10.494, 5.695, 13.618], [2.203, 6.621, 12.808], [1.24, 0.23, 1.964], [9.4, 8.054, 6.643], [2.595, 0.839, 13.498]], "Te": [[14.912, 3.886, 14.1], [11.735, 4.004, 12.249], [5.209, 10.693, 5.377], [5.28, 7.272, 10.017], [2.386, 8.59, 5.558], [14.012, 10.364, 4.514], [0.62, 13.921, 7.987], [7.182, 6.899, 6.404], [3.922, 0.417, 8.984], [13.763, 12.245, 1.212], [1.066, 7.305, 1.431], [7.22, 4.183, 12.487], [0.987, 3.106, 7.955], [5.457, 3.789, 1.071], [12.567, 9.755, 9.836], [6.789, 3.485, 8.42], [2.511, 10.715, 2.009], [6.764, 1.34, 3.285], [13.917, 14.474, 4.911], [10.771, 11.901, 6.17], [1.17, 6.822, 10.53], [8.55, 10.076, 10.5], [3.571, 8.692, 13.207], [11.093, 8.146, 4.753], [2.139, 14.051, 0.002], [2.965, 13.555, 5.158], [5.51, 7.464, 14.78], [0.565, 11.357, 12.335], [10.243, 1.549, 0.983], [4.396, 4.416, 5.847], [13.95, 0.51, 11.985], [10.854, 6.876, 8.302], [9.816, 3.585, 10.246], [7.355, 8.58, 2.865], [14.306, 7.656, 7.417], [13.761, 7.851, 13.413], [10.29, 0.329, 4.751], [2.917, 1.683, 3.142], [0.3, 4.816, 4.444], [4.13, 6.288, 3.835], [2.981, 10.578, 9.036], [12.626, 5.535, 1.779], [9.535, 4.362, 4.287], [4.557, 12.496, 12.558], [14.147, 1.365, 1.424], [9.848, 12.393, 1.895], [9.277, 7.365, 12.13], [11.906, 14.847, 8.718], [7.115, 11.164, 8.291], [5.755, 12.838, 1.785], [7.87, 14.546, 10.857], [11.267, 12.804, 12.214], [6.723, 0.287, 14.242], [10.805, 9.056, 0.627], [8.828, 4.824, 0.25], [6.889, 14.927, 6.847]]}}, "structure_relaxed_by_dft": {"cubic_cell_side_angstrom": 15.183, "positions_angstrom": {"Si": [[5.36, 4.95, 14.025], [1.401, 0.753, 11.453], [5.696, 0.723, 10.9], [8.776, 10.396, 6.453], [4.141, 12.085, 3.485], [5.877, 3.054, 10.721], [7.544, 10.644, 4.459], [3.334, 4.593, 12.978], [7.918, 14.536, 4.676], [0.413, 11.694, 3.028], [2.351, 2.285, 9.918], [0.692, 11.354, 8.492], [13.3, 13.818, 10.681], [10.336, 12.817, 8.761], [0.933, 13.861, 3.672], [10.615, 11.611, 10.836], [2.892, 3.55, 1.339], [9.154, 6.141, 9.926], [3.727, 3.938, 10.787], [14.419, 11.7, 10.385], [2.17, 3.08, 14.335], [8.06, 13.275, 8.675], [10.184, 5.617, 2.15], [7.096, 6.019, 8.717], [7.759, 12.637, 3.259], [9.846, 7.889, 2.611], [3.317, 5.838, 9.494], [2.11, 14.192, 10.086], [0.416, 6.346, 14.25], [13.237, 14.384, 2.44], [9.189, 2.101, 3.252], [0.33, 9.79, 6.656], [10.907, 14.612, 2.39], [2.527, 5.126, 7.382], [4.81, 0.085, 12.938], [2.062, 5.443, 2.566], [2.699, 12.197, 11.134], [11.938, 6.94, 14.856], [1.124, 6.569, 6.165], [10.417, 5.675, 13.568], [2.224, 6.638, 12.825], [1.188, 0.224, 1.887], [9.387, 8.143, 6.507], [2.633, 0.884, 13.499]], "Te": [[14.945, 3.887, 14.047], [11.727, 4.04, 12.156], [5.261, 10.908, 5.424], [5.29, 7.366, 9.87], [2.434, 8.671, 5.692], [14.127, 10.419, 4.625], [0.7, 13.903, 8.016], [7.264, 6.805, 6.308], [4.003, 0.414, 8.939], [13.858, 12.216, 1.246], [1.009, 7.353, 1.302], [7.234, 4.244, 12.453], [1.015, 3.121, 7.96], [5.374, 3.475, 0.909], [12.58, 10.01, 10.218], [6.74, 3.511, 8.385], [2.528, 10.769, 2.02], [6.801, 1.369, 3.622], [14.006, 14.524, 4.863], [10.828, 11.85, 6.454], [1.254, 6.881, 10.526], [8.643, 10.852, 12.016], [3.694, 8.63, 13.307], [11.208, 7.919, 4.747], [2.158, 14.164, 15.116], [2.983, 13.676, 5.096], [5.379, 7.278, 15.03], [0.67, 11.467, 12.461], [10.15, 1.424, 1.004], [4.367, 4.44, 5.755], [14.131, 0.746, 11.836], [10.718, 7.547, 8.538], [9.893, 3.695, 10.102], [7.447, 8.628, 2.909], [14.386, 7.635, 7.459], [13.772, 7.824, 13.363], [10.339, 0.286, 4.764], [2.746, 1.761, 3.115], [0.337, 4.917, 4.379], [4.152, 6.33, 3.724], [3.039, 10.661, 9.157], [12.661, 5.571, 1.661], [9.679, 4.334, 4.259], [4.649, 12.68, 12.632], [14.125, 1.275, 1.33], [9.932, 12.346, 2.002], [9.297, 7.442, 12.129], [11.937, 14.765, 8.75], [7.371, 10.812, 8.514], [5.746, 13.046, 1.783], [7.778, 14.459, 10.899], [11.646, 13.22, 12.471], [6.826, 0.308, 14.261], [10.772, 9.016, 0.538], [8.865, 4.705, 0.218], [7.022, 14.836, 6.982]]}}, "run_times": ["melt and quench on a learned NEP in LAMMPS, and an anneal on PET-MAD-S 1.6, 6 runs (100 atoms): 609 to 1,398 s each on 4 vCPUs (AMD EPYC, Intel Xeon).", "r²SCAN+rVV10 relaxation in VASP, 6 runs (100 atoms): 338 to 1,223 s each on 16 vCPUs (AMD EPYC, Intel Xeon).", "r²SCAN response to a field in VASP, 4 runs (100 atoms): 1,578 to 2,339 s each on 16 vCPUs (AMD EPYC, Intel Xeon).", "r²SCAN+rVV10 force constants in VASP, 4 runs (100 atoms): 681 to 853 s each on 16 vCPUs (AMD EPYC, Intel Xeon).", "r²SCAN+rVV10 elastic constants in VASP, 6 runs (100 atoms): 848 to 1,432 s each on 16 vCPUs (AMD EPYC, Intel Xeon).", "HSE06 levels in VASP, 4 runs (100 atoms): 136 to 276 s each on 16 vCPUs (Intel Xeon).", "r²SCAN optical spectrum in VASP, 4 runs (100 atoms): 385 to 719 s each on 16 vCPUs (AMD EPYC, Intel Xeon)."]}